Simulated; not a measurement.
{"material": "amorphous Zr₀.₉Ba₀.₁O₁.₃₈N₀.₃₅ on GaN", "family": "amorphous insulators on GaN and silicon carbide", "design": {"channel": "GaN", "host": "Zr", "guest": "Ba", "share": 0.1, "nitrogen": 0.2}, "what": "one cell of amorphous Zr₀.₉Ba₀.₁O₁.₃₈N₀.₃₅", "formula": "Ba4Zr33N12O52", "method": "Quenched from the melt with the learned potential PET-MAD, which also gave the vibrations, and relaxed with its cell in r²SCAN (our DFT code). The gap with vibrations is from one snapshot, so its difference from the gap at rest is noisy. A gap is at Γ. It passes over one filled level for every 20 anions, and up to as many empty ones that are spread over fewer than ten atoms. The optical permittivity is from r²SCAN in VASP.", "check_against_measurements": {"summary": "Barriers for holes were compared with 18 photoemission values from three groups, mostly of simple oxides on GaN. A change of insulator within one group's values was 0.63 eV off, against 1.03 eV for predicting no change, but among the metal oxides alone it was hardly better than predicting no change. Barriers for electrons failed the same check (1.6 eV off, no better than no change), and oxynitrides, the interface's own dipole and the other properties are unchecked.", "properties": {"barrier for holes": {"bar": "missed, with an error in a change of 0.63 eV, where 0.5 was allowed and predicting no change gives 1.03", "least_change_taken_as_resolved": "0.65 eV"}}, "failed": {"barrier for electrons": "an error in a change of 1.63 eV, against a bar of 0.50 and 1.60 for predicting no change"}}, "known_limit": "Against 12 measured cases on GaN and SiC, ten of this method's conduction edges were within about 0.8 eV, as often high as low. MgO's was about 3 eV too low, and that of an oxide of Al and Ti 1.5 eV too high. So a change in the barrier for electrons between insulators was no better than predicting none.", "caveats": ["By our own rule, a cell is partly crystallised if its cations' strongest Bragg peak is over half a perfect crystal's. Glassy ones have 0.15 to 0.4 of it, and some lie between.", "The hybrid's gaps of these glasses can miss those of real films by about 2 eV either way. Silica's is 9.9 eV against a measured 8.9 (Afanas'ev and Stesmans, 2000), and MgO's barriers on GaN are 2.3 eV for holes and 0.1 for electrons, against a measured 1.2 and 2.8 (Supardan and colleagues, 2019)."], "quench_ps": 13.8, "partly_crystallised": false, "density_g_cm3": 4.997, "optical_permittivity_zz": 4.6, "gap_ev": {"r2scan": 3.433, "hse06": 4.246, "dielectric_dependent_pbe0": 4.735, "dielectric_dependent_pbe0_with_vibrations": 4.726}, "cations": {"Ba": {"anions_around": 6.0, "median_bond_angstrom": 2.79}, "Zr": {"anions_around": 5.909, "median_bond_angstrom": 2.125}}, "largest_force_left_ev_angstrom": 0.046, "structure_from_learned_potential": {"lattice_angstrom": [[11.481, 0.0, 0.0], [0.0, 11.481, 0.0], [0.0, 0.0, 11.481]], "sites_fractional": [["O", 0.3448, 0.2354, 0.383], ["O", 0.1984, 0.5563, 0.0954], ["O", 0.1237, 0.9043, 0.8958], ["N", 0.92, 0.5658, 0.6302], ["Zr", 0.1538, 0.2509, 0.4031], ["Zr", 0.4294, 0.8952, 0.2587], ["N", 0.8717, 0.3901, 0.2487], ["Zr", 0.5243, 0.4093, 0.5326], ["O", 0.0441, 0.201, 0.2756], ["O", 0.8556, 0.2523, 0.9292], ["Zr", 0.2459, 0.8161, 0.7772], ["O", 0.9628, 0.9807, 0.2252], ["Zr", 0.0021, 0.7312, 0.5739], ["O", 0.6392, 0.4067, 0.6729], ["N", 0.1878, 0.4005, 0.307], ["Zr", 0.0485, 0.4111, 0.19], ["Zr", 0.9651, 0.9034, 0.8221], ["Zr", 0.2339, 0.9016, 0.0397], ["N", 0.5605, 0.3668, 0.3483], ["Zr", 0.5302, 0.4131, 0.0527], ["O", 0.8303, 0.1616, 0.1592], ["Zr", 0.3348, 0.6214, 0.561], ["Zr", 0.7375, 0.3036, 0.7928], ["Ba", 0.3837, 0.134, 0.7194], ["O", 0.8534, 0.7434, 0.4729], ["O", 0.4439, 0.5263, 0.9335], ["O", 0.7663, 0.9604, 0.3773], ["O", 0.5225, 0.2354, 0.5655], ["N", 0.9016, 0.9936, 0.9842], ["N", 0.6321, 0.8069, 0.53], ["Zr", 0.4764, 0.8635, 0.5918], ["N", 0.0517, 0.5441, 0.8341], ["O", 0.6795, 0.6331, 0.7621], ["Zr", 0.0881, 0.636, 0.9904], ["N", 0.9507, 0.0353, 0.714], ["O", 0.3563, 0.7771, 0.4724], ["O", 0.3242, 0.7788, 0.1634], ["O", 0.4512, 0.1156, 0.9225], ["O", 0.0844, 0.8074, 0.7086], ["N", 0.1622, 0.6091, 0.5755], ["Zr", 0.3601, 0.3887, 0.2791], ["Zr", 0.9312, 0.86, 0.1031], ["Zr", 0.728, 0.6788, 0.5911], ["Ba", 0.1783, 0.6774, 0.3053], ["O", 0.0915, 0.8394, 0.4621], ["O", 0.8108, 0.7643, 0.1849], ["O", 0.7395, 0.609, 0.3299], ["Zr", 0.7258, 0.7965, 0.3483], ["O", 0.0935, 0.7906, 0.1041], ["Zr", 0.9872, 0.3734, 0.9136], ["Zr", 0.0038, 0.1806, 0.6399], ["O", 0.2452, 0.71, 0.9279], ["O", 0.9275, 0.1456, 0.4792], ["O", 0.8431, 0.262, 0.6603], ["O", 0.6904, 0.1372, 0.8253], ["O", 0.9575, 0.5108, 0.0459], ["O", 0.3909, 0.7232, 0.6994], ["O", 0.3987, 0.5139, 0.4264], ["Zr", 0.7608, 0.1071, 0.9872], ["Zr", 0.0713, 0.4774, 0.6614], ["O", 0.0678, 0.3427, 0.5285], ["O", 0.6286, 0.241, 0.0752], ["O", 0.5983, 0.3854, 0.8872], ["Ba", 0.7398, 0.0245, 0.6179], ["O", 0.4114, 0.2932, 0.1298], ["O", 0.1651, 0.1142, 0.5326], ["Zr", 0.0202, 0.1352, 0.1051], ["O", 0.4181, 0.4855, 0.6621], ["Zr", 0.7194, 0.3057, 0.2212], ["Zr", 0.5721, 0.5511, 0.3021], ["O", 0.8278, 0.4538, 0.8463], ["O", 0.9285, 0.7368, 0.941], ["O", 0.1658, 0.0469, 0.0909], ["O", 0.4016, 0.9659, 0.093], ["O", 0.5372, 0.9351, 0.7447], ["Zr", 0.507, 0.9216, 0.9203], ["O", 0.6233, 0.0033, 0.0323], ["N", 0.6665, 0.476, 0.1496], ["Zr", 0.3708, 0.6441, 0.0486], ["O", 0.0662, 0.311, 0.7606], ["Zr", 0.8781, 0.6153, 0.8094], ["O", 0.296, 0.9325, 0.6455], ["O", 0.6226, 0.5564, 0.5063], ["O", 0.3332, 0.9259, 0.8821], ["O", 0.4895, 0.7606, 0.979], ["O", 0.7065, 0.1892, 0.3642], ["Zr", 0.518, 0.1654, 0.4029], ["Zr", 0.8355, 0.5631, 0.1875], ["Zr", 0.5464, 0.5201, 0.7859], ["Zr", 0.4825, 0.1314, 0.0862], ["O", 0.9951, 0.5831, 0.2542], ["Ba", 0.8322, 0.3967, 0.4817], ["O", 0.2838, 0.9573, 0.3282], ["O", 0.5572, 0.7675, 0.2907], ["N", 0.4371, 0.5299, 0.1777], ["O", 0.8609, 0.7787, 0.7079], ["O", 0.5109, 0.06, 0.2578], ["Zr", 0.866, 0.0917, 0.3297], ["O", 0.4746, 0.0142, 0.4944], ["Zr", 0.219, 0.9491, 0.4861], ["N", 0.0683, 0.2955, 0.0508]]}, "structure_after_r2scan": {"lattice_angstrom": [[11.423, 0.01, 0.256], [0.01, 11.346, -0.118], [0.256, -0.118, 11.699]], "sites_fractional": [["O", 0.3368, 0.2299, 0.3704], ["O", 0.1956, 0.5549, 0.0894], ["O", 0.123, 0.9146, 0.8958], ["N", 0.9242, 0.5684, 0.6368], ["Zr", 0.1446, 0.2454, 0.3963], ["Zr", 0.4299, 0.8916, 0.249], ["N", 0.8662, 0.3879, 0.2504], ["Zr", 0.528, 0.4126, 0.5318], ["O", 0.041, 0.2127, 0.2595], ["O", 0.8547, 0.2536, 0.9304], ["Zr", 0.2446, 0.8211, 0.7792], ["O", 0.9617, 0.9846, 0.2183], ["Zr", 0.0056, 0.7353, 0.5798], ["O", 0.6186, 0.3784, 0.6869], ["N", 0.1837, 0.4004, 0.3073], ["Zr", 0.0493, 0.4053, 0.1883], ["Zr", 0.9654, 0.9096, 0.8237], ["Zr", 0.2336, 0.901, 0.0372], ["N", 0.5549, 0.3664, 0.345], ["Zr", 0.5323, 0.4122, 0.0534], ["O", 0.8249, 0.1594, 0.16], ["Zr", 0.3352, 0.6268, 0.5594], ["Zr", 0.7411, 0.2997, 0.793], ["Ba", 0.3775, 0.1428, 0.7317], ["O", 0.8569, 0.7386, 0.4798], ["O", 0.4359, 0.5125, 0.9323], ["O", 0.7774, 0.9589, 0.3864], ["O", 0.498, 0.2409, 0.5565], ["N", 0.9022, 0.9972, 0.9858], ["N", 0.6298, 0.7971, 0.5302], ["Zr", 0.4759, 0.8683, 0.5933], ["N", 0.054, 0.5437, 0.835], ["O", 0.6813, 0.6259, 0.7698], ["Zr", 0.0847, 0.6347, 0.9899], ["N", 0.9586, 0.0316, 0.7065], ["O", 0.3533, 0.7846, 0.4786], ["O", 0.3209, 0.7771, 0.1585], ["O", 0.4549, 0.1185, 0.9254], ["O", 0.0822, 0.7978, 0.7202], ["N", 0.1616, 0.6114, 0.5709], ["Zr", 0.3583, 0.3865, 0.2801], ["Zr", 0.9255, 0.8594, 0.1013], ["Zr", 0.7331, 0.6797, 0.6029], ["Ba", 0.1713, 0.6823, 0.3044], ["O", 0.0973, 0.8434, 0.4712], ["O", 0.813, 0.7621, 0.193], ["O", 0.7301, 0.6086, 0.3343], ["Zr", 0.7251, 0.7936, 0.3621], ["O", 0.0886, 0.7916, 0.1023], ["Zr", 0.9896, 0.3721, 0.9113], ["Zr", 0.0095, 0.1807, 0.634], ["O", 0.2423, 0.7144, 0.928], ["O", 0.951, 0.1561, 0.4627], ["O", 0.8431, 0.255, 0.6531], ["O", 0.6974, 0.1328, 0.8279], ["O", 0.9548, 0.5088, 0.0475], ["O", 0.3875, 0.7306, 0.6963], ["O", 0.4106, 0.5261, 0.4236], ["Zr", 0.7587, 0.1107, 0.9903], ["Zr", 0.0751, 0.479, 0.6612], ["O", 0.074, 0.3466, 0.5294], ["O", 0.6265, 0.2409, 0.079], ["O", 0.6155, 0.3958, 0.8972], ["Ba", 0.7454, 0.0219, 0.6211], ["O", 0.4063, 0.2944, 0.1288], ["O", 0.1706, 0.1185, 0.5301], ["Zr", 0.0194, 0.1342, 0.0966], ["O", 0.4199, 0.495, 0.6572], ["Zr", 0.713, 0.3057, 0.2253], ["Zr", 0.5629, 0.5605, 0.2907], ["O", 0.8357, 0.4501, 0.8396], ["O", 0.9262, 0.7385, 0.944], ["O", 0.1696, 0.0501, 0.091], ["O", 0.4015, 0.9629, 0.0884], ["O", 0.5398, 0.9385, 0.7412], ["Zr", 0.5084, 0.92, 0.9154], ["O", 0.6226, 0.9992, 0.0253], ["N", 0.6661, 0.4781, 0.1514], ["Zr", 0.3643, 0.6386, 0.0429], ["O", 0.068, 0.307, 0.7557], ["Zr", 0.8785, 0.6161, 0.8125], ["O", 0.2933, 0.9415, 0.653], ["O", 0.6546, 0.5361, 0.5345], ["O", 0.3347, 0.929, 0.8833], ["O", 0.4858, 0.7561, 0.9689], ["O", 0.7039, 0.1873, 0.3682], ["Zr", 0.5115, 0.1642, 0.4], ["Zr", 0.8339, 0.5618, 0.1918], ["Zr", 0.546, 0.5126, 0.788], ["Zr", 0.4776, 0.1301, 0.0865], ["O", 0.9949, 0.5774, 0.2545], ["Ba", 0.8453, 0.3997, 0.4792], ["O", 0.2871, 0.9528, 0.3289], ["O", 0.5561, 0.7658, 0.2911], ["N", 0.4329, 0.5321, 0.1734], ["O", 0.8559, 0.7834, 0.7144], ["O", 0.5102, 0.0574, 0.2531], ["Zr", 0.8667, 0.0964, 0.327], ["O", 0.4694, 0.0139, 0.4934], ["Zr", 0.2297, 0.9503, 0.4904], ["N", 0.071, 0.295, 0.0421]]}, "run_times": ["r²SCAN and HSE06 on the channel's crystal in our DFT code (4 atoms): 11 s on 16 vCPUs (Intel Xeon).", "melt, quench and vibrations of the glass with PET-MAD, 6 runs (101 atoms): 837 to 1,061 s each on 4 vCPUs (Intel Xeon).", "r²SCAN relaxation of the glass in our DFT code, 6 runs (101 atoms): 214 to 710 s each on 16 vCPUs (Intel Xeon).", "levels of the glass in our DFT code, once with HSE06 and twice with dielectric-dependent PBE0, 6 runs (101 atoms): 365 to 1,141 s each on 16 vCPUs (Intel Xeon).", "melt and quench of the insulator on the channel with PET-MAD, 10 runs (285 atoms): 1,297 to 2,014 s each on 16 vCPUs (AMD EPYC).", "r²SCAN relaxation of the stack in our DFT code, 10 runs (375 atoms): 410 to 1,495 s each on 16 vCPUs (Intel Xeon)."]}